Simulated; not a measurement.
{"formula": "Ti6Pb2O", "space_group": "P-3m1", "property": "plasma frequency and Fermi velocity", "method": {"name": "r²SCAN", "program": "The DFT code and BoltzTraP2 26.3.1", "known_error": "In our tests on 28 metals, its plasma frequencies missed the measured ones by 13% in the median and were mostly too high, most of all in the magnets Fe and FeSn, at 1.7 and 2.6 times the measured."}, "notes": ["BoltzTraP2 interpolated the bands from 1001 irreducible k-points. The sums over the Fermi surface are at 300 K, without spin–orbit coupling, averaged over magnetic domains. The plasma frequency is Drude's, unscreened. All electrons are taken to have one mean free path λ, which isn't calculated. Correlations that make electrons heavier are left out.", "These are the figures of the magnetic order that is given, and can change much with that order."], "caution": "The crystal's structure or ground state is in some doubt; see the notes after the results.", "values": {"plasma_frequency_eV": 2.13, "rms_fermi_velocity_1e5_m_per_s": 1.93, "resistivity_times_mean_free_path_1e-16_ohm_m2": 22.1, "lowest_plasma_frequency_eV": 1.75, "highest_plasma_frequency_eV": 2.74, "resistivity_times_mean_free_path_along_best_axis_1e-16_ohm_m2": 13.9, "resistivity_times_mean_free_path_along_worst_axis_1e-16_ohm_m2": 31.2}, "structure": {"cell": {"a": 5.992, "c": 4.808}, "sites": [["Ti", "6i", 0.1612, 0.8388, 0.2655], ["Pb", "2d", "1/3", "2/3", 0.7626], ["O", "1a", 0, 0, 0]], "relaxed_in": "r²SCAN", "starting_structure": "a calculated one from the Open Quantum Materials Database"}, "ground_state": {"method": "r²SCAN", "program": "dft", "energy_above_hull_meV_per_atom": 0, "magnetic_order": "antiferromagnetic", "kind_of_order_is_decided_in_this_method": false}, "notes_on_the_results": {"notes": ["The plasma frequency is 1.75 eV in the ab plane and 2.74 along c, with a root mean square of 2.13.", "The resistivity times λ is 31.2 × 10⁻¹⁶ Ω m² in the ab plane and 13.9 along c, with a harmonic mean of 22.1.", "The remaining notes are on the crystal's structure and ground state.", "The magnetic order is undecided, since the lowest states are too close to rank with confidence. DFT often gives a metal weak moments that the real one lacks, so this one's may not be real.", "In its magnetic order, a distortion strains the crystal by up to 0.4% and shifts atoms by up to 0.03 Å, which is averaged out in the structure that is given."]}, "run_times": {"this_property": ["r²SCAN single point with band energies, 5 runs (9 atoms, 576 k-points, spin-polarised): from 39 s (bands at 140 k-points) to 92 s (bands at 1,001 k-points) on 16 vCPUs (AMD EPYC), summing to 5.0 min.", "BoltzTraP2, band interpolation and Boltzmann transport, 3 runs (9 atoms, 14 bands): from 4 s (140 irreducible k-points) to 7 s (1,001 irreducible k-points) on 4 vCPUs (AMD EPYC), summing to 16 s.", "Together these used 81 vCPU-minutes."]}}